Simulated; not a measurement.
{"formula": "YInTeSe", "space_group": "R3m", "property": "surface energy and band edges", "of": {"face": "(0 1 -1 5)", "terminations": ["In, with Te at 0.32 Å beneath it as cut", "Y, with Se at 0.10 Å beneath it as cut"]}, "method": {"name": "r²SCAN+rVV10 on a slab", "program": "dft"}, "notes": ["The cut breaks 4.7 In–Se (3.49 Å), 2.3 In–Te (3.25 Å), 2.3 Y–Se (2.84 Å) and 2.3 Y–Te (3.12 Å) bonds per nm², for the two new faces together.", "The slab's two sides differ, so its energy and stress are their means, and any pair of numbers is in the order of the terminations.", "The slab is bare and stoichiometric. A learned potential (PET-OMat) chose its cut.", "The values leave out spin–orbit coupling.", "The remaining notes are on the crystal's structure and ground state.", "Without spin–orbit coupling, a narrow gap in r²SCAN+rVV10 of a compound of Sb, Te, Hg or Tl can be too wide as well as too narrow."], "caution": "Some of these results are doubtful; see the notes after them.", "values": {"mean_surface_energy_J_per_m2": null, "ionisation_energy_eV": null, "electron_affinity_eV": null}, "structure": {"cell": {"a": 4.239, "c": 23.971}, "sites": [["Y", "3a", 0, 0, 0], ["In", "3a", 0, 0, 0.1639], ["Te", "3a", 0, 0, 0.5862], ["Se", "3a", 0, 0, 0.3932]], "relaxed_in": "r²SCAN+rVV10", "starting_structure": "a calculated one from the Alexandria database", "slab": {"atoms": 28, "thickness_A": 20.4, "surface_cell": {"a": 4.24, "b": 10.29, "gamma": 78.1}}}, "ground_state": {"method": "r²SCAN+rVV10", "program": "dft", "energy_above_hull_meV_per_atom": 79, "magnetic_order": "none"}, "notes_on_the_results": {"notes": ["As cut, the slab seems to have an electric field inside, from a polar cut or from charge that passes between its sides, and it wasn't relaxed. Another termination of this face needn't have one. Such a field tilts a slab's levels, and makes its energy depend on its thickness. So its figures are unreliable, and none is given as a value."], "on_the_method": {"known_error": "None applies, since it gives no value."}}, "run_times": {"this_property": ["The learned potential PET-OMat, first guess at the structure, which DFT may not use (4 atoms): 13 s on 4 vCPUs (AMD EPYC).", "The learned potential PET-OMat, screening and relaxations of candidate slabs, 6 runs (at most 128 atoms): from 33 s (1 face) to 2.5 min (12 faces) on 16 vCPUs, summing to 5.9 min.", "r²SCAN+rVV10 single point, 19 runs: from 20 s (4 atoms, 1,820 k-points) to 11 min (80 atoms, 35 k-points, cell with vacuum) on 16 vCPUs, summing to 48 min.", "r²SCAN+rVV10 single point, 9 runs: from 17 s (4 atoms, 256 k-points) to 52 s (28 atoms, 6 k-points, cell with vacuum) on 4 vCPUs (Intel Xeon), summing to 4.9 min.", "r²SCAN+rVV10 relaxation in a fixed cell, 2 runs (9 k-points, cell with vacuum): 36 s (28 atoms, 5 steps) and 74 s (40 atoms, 6 steps) on 16 vCPUs (Intel Xeon).", "r²SCAN+rVV10 single point with band energies (40 atoms, 16 k-points, bands at 20 k-points, cell with vacuum): 2.5 min on 16 vCPUs (Intel Xeon).", "r²SCAN+rVV10 single point with band energies (4 atoms, 196 k-points, bands at 1 k-point): 9 s on 4 vCPUs (Intel Xeon).", "HSE06 single point with band energies (4 atoms, 196 k-points, bands at 1 k-point): 19 s on 16 vCPUs (Intel Xeon).", "HSE06 single point (28 atoms, 6 k-points, cell with vacuum): 2.4 min on 16 vCPUs (Intel Xeon).", "Together these used 17 vCPU-hours.", "These runs were for 9 cuts of its faces together."]}}